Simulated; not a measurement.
{"formula": "BaNi2Ga2", "space_group": "P2_1/c", "property": "plasma frequency and Fermi velocity", "method": {"name": "r²SCAN", "program": "The DFT code and BoltzTraP2 26.3.1", "known_error": "In our tests on 28 metals, its plasma frequencies missed the measured ones by 13% in the median and were mostly too high, most of all in the magnets Fe and FeSn, at 1.7 and 2.6 times the measured."}, "notes": ["BoltzTraP2 interpolated the bands from 1064 irreducible k-points. The sums over the Fermi surface are at 300 K, without spin–orbit coupling. The plasma frequency is Drude's, unscreened. All electrons are taken to have one mean free path λ, which isn't calculated. Correlations that make electrons heavier are left out."], "values": {"plasma_frequency_eV": 2.16, "rms_fermi_velocity_1e5_m_per_s": 2.62, "resistivity_times_mean_free_path_1e-16_ohm_m2": 30.1, "lowest_plasma_frequency_eV": 1.7, "highest_plasma_frequency_eV": 2.55, "resistivity_times_mean_free_path_along_best_axis_1e-16_ohm_m2": 23.6, "resistivity_times_mean_free_path_along_worst_axis_1e-16_ohm_m2": 44.0}, "structure": {"cell": {"a": 8.108, "b": 6.438, "c": 7.719, "beta": 95.07}, "sites": [["Ba", "4e", 0.2349, 0.1068, 0.4933], ["Ni", "4e", 0.1527, 0.6741, 0.6698], ["Ni", "4e", 0.3686, 0.6037, 0.3913], ["Ga", "4e", 0.0722, 0.5757, 0.3689], ["Ga", "4e", 0.4432, 0.6489, 0.6877]], "relaxed_in": "r²SCAN", "starting_structure": "a calculated one from the Open Quantum Materials Database"}, "ground_state": {"method": "r²SCAN", "program": "dft", "energy_above_hull_meV_per_atom": 24, "magnetic_order": "none"}, "notes_on_the_results": {"notes": ["The plasma frequency is 2.55 eV at 9° from [10−1], 2.15 along b and 1.70 at 12° from [101], with a root mean square of 2.16. On their own k-mesh, these sums have 0.52 states per eV and atom at the Fermi level.", "The resistivity times λ is 23.6 × 10⁻¹⁶ Ω m² at 8° from [10−1], 29.1 along b and 44.0 at 11° from [101], with a harmonic mean of 30.1."]}, "run_times": {"this_property": ["r²SCAN single point with band energies, 8 runs (20 atoms, 120 k-points): from 23 s (bands at 60 k-points) to 54 s (bands at 320 k-points) on 16 vCPUs (AMD EPYC), summing to 5.7 min.", "BoltzTraP2, band interpolation and Boltzmann transport, 4 runs (20 atoms, 8 bands): from 2 s (60 irreducible k-points) to 9 s (1,064 irreducible k-points) on 4 vCPUs (AMD EPYC), summing to 16 s.", "Together these used 92 vCPU-minutes."]}}